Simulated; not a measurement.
{"formula": "Dy2O3", "space_group": "C2/m", "property": "point defect", "of": {"defect": "S on O's site", "site": ["O", "2a", 0, 0, 0]}, "method": {"name": "HSE06 supercell at one k-point, with the atoms held where r²SCAN left them after a search in PBEsol, and corrected for its size", "program": "VASP 6.6.1, with our DFT code for the band gap and the permittivities, and pydefect 0.10.1 for the correction", "known_error": "This sort of defect wasn't checked systematically, but donors' levels deeper than 0.1 eV were 0.3 eV from measured ones on average, and anion vacancies' 0.5 eV."}, "notes": ["An electron that might trap itself beside it wasn't sought. Only the nearest neighbours are listed, so longer bonds may be left out.", "The remaining notes are on the crystal's structure and ground state.", "Dy is calculated as trivalent, with its 4f electrons held in the core, so their moment and levels are left out. Its PAW file is pslibrary's, regenerated with an added f projector that was set by agreement with VASP.", "The gap in r²SCAN is usually too narrow, but the 4f levels that are left out, above all Pr's and Tb's, can really lie inside a wide gap, and make the real one narrower still."], "caution": "Some of these results are doubtful; see the notes after them.", "values": {"host_band_gap_eV": 5.56, "stable_charges": null, "transition_levels": [{"charges": "+3/+2", "above_valence_band_eV": null, "below_conduction_band_eV": null}, {"charges": "+2/0", "above_valence_band_eV": null, "below_conduction_band_eV": null}, {"charges": "0/-2", "above_valence_band_eV": null, "below_conduction_band_eV": null}]}, "structure": {"cell": {"a": 13.91, "b": 3.486, "c": 8.596, "beta": 100.07}, "sites": [["Dy", "4i", 0.135, 0, 0.487], ["Dy", "4i", 0.1907, 0, 0.1373], ["Dy", "4i", 0.4669, 0, 0.1869], ["O", "2a", 0, 0, 0], ["O", "4i", 0.0287, 0, 0.6564], ["O", "4i", 0.2941, 0, 0.3764], ["O", "4i", 0.3251, 0, 0.0299], ["O", "4i", 0.3721, 0, 0.7175]], "relaxed_in": "r²SCAN", "starting_structure": "a calculated one from the Open Quantum Materials Database"}, "ground_state": {"method": "r²SCAN", "program": "our DFT code", "energy_above_hull_meV_per_atom": 27, "magnetic_order_without_4f_moments": "none"}, "notes_on_the_results": {"notes": ["Charges from +4 to −2 were calculated, in a supercell of 75 atoms whose images lie 10.2 Å apart. There, at one mean-value k-point, away from Γ, VASP relaxed 23 defect structures with PBEsol, and then, with r²SCAN, the best at each charge that the defect held. A relaxation stops, often at its first step in the second functional, once it is predicted to gain under 4 meV more in the first or 8 meV in the second, and that gain is counted. One that runs out of steps may have up to 50 meV left. The size correction (after Kumagai and Oba) uses a static permittivity of 18 to 28 by axis. Of three sites it is on the one that is lowest at a charge of 0, by 1.29 and 1.98 eV in PBEsol. Its other charges were started only there, and on another site its levels may differ. Of the five sites that O has, only three were calculated.", "VASP then ran HSE06 on six of the defect's structures and on the perfect cell, with the atoms held. Those are the states that were stable in r²SCAN or might become so, and the hybrid hasn't tested any other charge. The valence-band top is the perfect cell's highest level, moved by r²SCAN's step from its k-point to the true top, and the gap of 5.6 eV is HSE06's by our DFT code. The 4f electrons of Dy are held in the core, so any band edge, level or trapping that they would bring is left out.", "As the Fermi level rises through the gap, the defect's charge seems to go from +3 to +2, then 0, then −2. (+3/+2) isn't settled, and came out 0.22 eV above the valence-band top and 5.34 eV below the conduction-band bottom. (+2/0) isn't settled, and came out 0.90 eV above the valence-band top and 4.66 eV below the conduction-band bottom. It takes more than one electron at once (negative U), and there the charge +1 lies 0.32 eV higher. (0/−2) isn't settled: at a charge of −1, its hole might trap itself in so polar a crystal, and no distortion that would trap it was calculated. Whatever that state's energy, the charges 0 and −2 cross 5.40 eV above the valence-band top and 0.16 eV below the conduction-band bottom. The charge of 0 may not be stable at all, since the state at a charge of −1 may lie lower.", "Counting from the valence-band top, the study from r²SCAN's energies, in the same gap, has (+3/+2) at 0.47 eV; (+2/+1) at 0.77 eV; (+1/0) at 0.85 eV; (0/−2) unsettled at 5.38 eV.", "At a charge of 0, it has 6 Dy at 2.68 to 2.73 Å and 6 O at 3.04 to 3.10 Å, where O had 6 Dy at 2.47 to 2.71 Å and 6 O at 3.04 Å. At a charge of −2, it has 6 Dy at 2.67 to 2.74 Å and 8 O at 3.04 to 3.25 Å, where O had 6 Dy at 2.47 to 2.71 Å and 8 O at 3.04 to 3.25 Å. At a charge of +2, it has 1 O at 1.74 Å and 2 Dy at 2.65 to 2.70 Å, where O had 6 Dy at 2.47 to 2.71 Å (of which 4 Dy are now 2.70 to 3.08 Å away), and lies 0.4 Å off the site, and one O atom has moved 0.9 Å towards the defect's site. At a charge of +3, with one unpaired electron and 52% of the atoms' spin on one O, it has 1 O at 1.69 Å and 2 Dy at 2.67 Å, where O had 6 Dy at 2.47 to 2.71 Å (of which 4 Dy are now 2.71 to 3.20 Å away), and lies 0.5 Å off the site, and one O atom has moved 0.9 Å towards the defect's site.", "At a charge of +3, HSE06 leaves a force of 0.8 eV/Å, net of any in the perfect cell, on an atom, so that state might gain up to some tenths of an eV by relaxing.", "That near the valence-band top, and at so high a charge, (+3/+2) may not lie in the gap at all, given the error of the correction for the cell's size.", "HSE06 often makes so wide a gap too narrow, by a few tenths of an eV or, in the widest, by over 2 eV, so levels may lie further from one edge or both than is given, and one just inside the true gap may be missed.", "The remaining notes are on the crystal's structure and ground state.", "The crystal lies 27 meV per atom above another structure of this formula, one from the Materials Project in space group Ia-3."]}, "run_times": {"this_property": ["Our DFT code, r²SCAN single point (15 atoms, 60 k-points): 9 s on 4 vCPUs (AMD EPYC).", "Our DFT code, HSE06 single point with band energies (15 atoms, 36 k-points, bands at 4 k-points): 94 s on 16 vCPUs (AMD EPYC).", "Our DFT code, r²SCAN single point with band energies (15 atoms, 108 k-points, bands at 4 k-points): 11 s on 4 vCPUs (AMD EPYC).", "Our DFT code, r²SCAN DFPT Γ-point phonons, permittivity and Born charges with their ground state (15 atoms, 60 k-points, 80-point k-mesh for the field's response in a reduced basis, 192-point k-mesh for the sum of the electric susceptibility): 12 min on 16 vCPUs (Intel Xeon).", "pydefect, finite-size charge corrections, 37 runs: 2 to 8 s each on 4 vCPUs, summing to 1.9 min.", "Its runs, timed or not, include those on the perfect crystal, and the semilocal search for the defect's structures."]}}